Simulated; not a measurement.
{"formula": "BaCaPt2Sn4", "space_group": "Amm2", "property": "orbital make-up of the electronic states", "method": {"name": "r²SCAN, with Löwdin's projections of the states", "program": "our DFT code", "known_error": "In our tests on 61 crystals, our DFT code and VASP agreed within 0.05 eV on a centre and 1 point on a share nine times in ten, but another choice of orbitals often changes a share by 10 to 60% of itself, and typically moves a centre by 0.1 eV, or by 0.3 for an early metal's d and 0.7 for a metal's p."}, "notes": ["Our DFT code projects the states on free atoms' orbitals, made orthogonal by Löwdin's method, and our own script averages over energy, so counts and shares are approximate.", "A shell's centre is the mean energy of the middle 80% of its filled states, over all its element's atoms, and its marks are the means around their 10% and 90% points. Its count includes its share of the bonds, so a formally empty shell has one too.", "Energies are from the Fermi level, and states are counted down to −12 eV, or −17 for Ba 5p, Sn 5s and Sn 5p. A shell may have gaps between its marks, so its centre is a mean and needn't be a level. Weight in a distant band can pull a mark far out, and the centre too.", "Densities of states are of both spins, and are converged to about 5%, except beside narrow peaks and in dips. Those at the Fermi level are averaged over about 0.1 eV, so beside a steep edge they take in its tail.", "The rest of the states lies in shells that aren't named, such as most elements' outer s, or in no orbital, as between the atoms. Most metals' empty p shells aren't projected on, so their neighbours' counts and shares take in part of that weight.", "The empty d shells of Ba and Ca are projected on for the shares, and not for the counts.", "The d shells of Ba and Ca are wide enough to take in part of the neighbours' states, so their weight at the Fermi level can be too high.", "These states are calculated without spin–orbit coupling, which would split Ba 5p, Pt 5d and Sn 5p."], "values": {"filled_shells": {"Ba 5p": {"electrons_per_atom": 5.9, "centre_eV": -13.78, "lower_mark_eV": -13.9, "upper_mark_eV": -12.7}, "Pt 5d": {"electrons_per_atom": 9.1, "centre_eV": -3.6, "lower_mark_eV": -5.1, "upper_mark_eV": -2.0}, "Sn 5s": {"electrons_per_atom": 1.6, "centre_eV": -7.35, "lower_mark_eV": -9.8, "upper_mark_eV": -2.2}, "Sn 5p": {"electrons_per_atom": 2.9, "centre_eV": -3.05, "lower_mark_eV": -7.0, "upper_mark_eV": -0.7}}, "states_at_the_fermi_level_per_eV_per_atom": 0.34, "mean_states_per_eV_per_atom_in_ranges_from_the_fermi_level": {"−1.5 to 0 eV": 0.45, "−0.3 to 0 eV": 0.35, "0 to 0.3 eV": 0.34, "0 to 1.5 eV": 0.37}, "shares_at_the_fermi_level_percent": {"Sn 5p": 48, "Pt 5d": 14, "Ba 5d": 12, "Ca 3d": 9, "Sn 5s": 8, "the rest": 8}, "states_at_the_fermi_level_per_eV_per_atom_of_its_element": {"Ba 5d": 0.33, "Ca 3d": 0.23, "Pt 5d": 0.19, "Sn 5s": 0.056, "Sn 5p": 0.33}}, "structure": {"cell": {"a": 7.636, "b": 4.419, "c": 12.102}, "sites": [["Ba", "2a", 0, 0, 0], ["Ca", "2b", 0.5, 0, 0.1226], ["Pt", "2a", 0, 0, 0.2701], ["Pt", "2b", 0.5, 0, 0.8522], ["Sn", "4c", 0.2077, 0, 0.7131], ["Sn", "4c", 0.3013, 0, 0.403]], "relaxed_in": "r²SCAN", "starting_structure": "a calculated one from the Open Quantum Materials Database"}, "ground_state": {"method": "r²SCAN", "program": "our DFT code", "energy_above_hull_meV_per_atom": 78, "magnetic_order": "none"}, "notes_on_the_results": {"notes": ["Within 1.5 eV of the Fermi level the density of states, per eV and atom and averaged over about 0.1 eV, is highest (0.74) at the upper end of that range. Within 1.5 eV of the Fermi level it is lowest (0.23) at +0.70 eV."]}, "run_times": {"this_property": ["Our DFT code, r²SCAN single point with density of states, 2 runs (8 atoms, 405 k-points, 2,304-point k-mesh for the density of states): 89 s to 1.8 min each on 16 vCPUs (Intel Xeon).", "Of these, the runs added for the analysis of the shells (methods run: r²SCAN) used 24 vCPU-minutes.", "Of these, the runs added for the analysis of the Fermi level (methods run: r²SCAN) used 28 vCPU-minutes.", "A calculation may also rest on runs that weren't added for it."]}}